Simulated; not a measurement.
{"formula": "MnPt6Al5", "space_group": "C2/m", "property": "altermagnetism and spin splitting", "method": {"name": "r²SCAN", "program": "dft", "known_error": "Its classing of a given order agreed with a second analysis for all 137 antiferromagnets in our tests, so it is as sure as the calculated order and structure."}, "notes": ["The values leave out spin–orbit coupling.", "The remaining notes are on the crystal's structure and ground state.", "r²SCAN can give a metal moments that are too large, or that the real one lacks, and can choose the wrong order."], "values": {"is_altermagnet": false, "largest_spin_moment_within_a_sphere_μB": 4.06}, "structure": {"cell": {"a": 12.816, "b": 6.72, "c": 4.172, "beta": 104.61}, "sites": [["Mn", "2a", 0, 0, 0], ["Pt", "4h", 0, 0.2706, 0.5], ["Pt", "8j", 0.1691, 0.2664, 0.1727], ["Al", "2b", 0, 0.5, 0], ["Al", "4i", 0.1575, 0, 0.656], ["Al", "4i", 0.3263, 0, 0.3226]], "relaxed_in": "r²SCAN", "starting_structure": "a calculated one from the Alexandria database"}, "ground_state": {"method": "r²SCAN", "program": "dft", "energy_above_hull_meV_per_atom": 82, "magnetic_order": "antiferromagnetic"}, "notes_on_the_results": {"notes": ["In the calculated order, spins are opposed in all of the Mn–Mn pairs at 4.17 Å. The real crystal's pattern can be another.", "It isn't an altermagnet, since a translation takes one spin's atoms to the other's, which makes the two spins' bands the same at every k-point. None of the orders that were searched is one."]}}